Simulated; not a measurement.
{"material": "HfO2 with V on 6.25% of the cation sites and N on 3.12% of the anion sites, stress-free", "series": ["Fluorite oxides with 2 V on cation sites and 2 N on anion sites, in a cell of 32 formula units, stress-free: the host changes", "HfO2 with 2 X on cation sites and 2 N on anion sites, in a cell of 32 formula units, stress-free: the element X changes", "HfO2 with n V on cation sites and n N on anion sites, in a cell of 32 formula units, stress-free: the number n changes"], "method": "Plane-wave PAW DFT in our DFT code, with static nuclei, in a neutral periodic cell of 32 formula units, Hf30V2O62N2. Structures were searched with the learned potential PET-MAD, which also proposed the steps, and relaxed on r²SCAN+rVV10's forces at the k-point (¼, ¼, ¼). Values in r²SCAN, PBEsol and LDA are each relaxed again in that functional, on its own lattice, and HSE06's are single points on the r²SCAN+rVV10 structures. Energies, gaps and charges are taken on four k-points that include Γ, after a search for lower electronic states, which also tries spin in the main method, and in the others if the gap is narrow. A gap is between the last filled and the first empty level there, a defect's included. The smooth cutoff is centred at 570 eV, or 510 eV in HSE06. The cell's edges are free and its angles held. The polar phase's long axis is a, its polar and spacer layers alternate along b, and its polar axis is c. Space groups are those of the pure oxides. The starting state was tested for a plateau by relaxing its atoms further, towards 0.001 eV/Å, and then its cell if they moved, and any fall of over 0.5 meV per formula unit was kept. The reversed states and any minimum on a route weren't tested so. The cations are in one fixed quasi-random arrangement. Coordinations are Hoppe's effective ones, with their weighted bond lengths. The dopants' and vacancies' sites aren't searched again in the reversed state, so it can differ in energy. Uniform reversal is a climbing elastic band on which the rows of anions along c are held in step, as is the ions' net shift along a and b. The atoms are otherwise free. A barrier is its top over the starting state. That top wasn't tested for a second unstable direction, so a lower way may lie beside it. The polarisation is half the charge that a reversal moves along c, by Berry phases. Those phases, and the images' and the reversed state's energies, are at (¼, ¼, ¼). The steepest slope is the field along c at which the band's own path would run downhill throughout. Nothing is relaxed in a field, so it only estimates the intrinsic coercive field. Real films switch by nuclei and moving walls, at lower fields. The free path holds no atoms, and its barrier depends on the cell's size. It was searched with PET-MAD, on which its way between the saddles rests. The other methods have only the saddle that is highest in the main one.", "known_errors": ["The checks against measurements give mean differences, for r²SCAN+rVV10 unless another method is named. Our marks were set beforehand. A value's is in brackets, and changes between compositions or stresses have to be within 50% of their size, with 80% going the right way.", "The polarisation by the tetragonal route, against spontaneous ones inferred from Y-doped HfO2 films: 12% off on 3 values (mark 20%). This met our marks.", "That polarisation, against √3 times the remanent one of (111) HfO2 films with Ce, Y or Zr: 2.1 times as large on 5 values (mark 20%); the changes are 46% off; 2 of 2 go the right way. This missed our marks. A remanent value counts only the part of a film that is polar and switches.", "The steepest slope of a uniform reversal's energy against its polarisation, on the route where it's least, against the coercive fields along c of (111) HfO2 films with Ce, Y or Zr: 7.7 times as large on 5 values (mark 50%). This missed our marks. Films switch by nuclei and moving walls.", "Barriers have no measured values. Other dopants weren't checked, nor the effects of vacancies or strain.", "VASP's r²SCAN+rVV10 differs by 4% on 22 barriers (of 74 meV per formula unit on average).", "In undoped crystals, on 24 barriers (of 106 meV per formula unit on average), the differences from the RPA are 5% for r²SCAN+rVV10, 7% for r²SCAN, 5% for PBEsol, 9% for LDA and 12% for HSE06.", "The free path is searched twice, the second time harder, and the lower sound one is kept. ", "Our DFT code warns that the Berry phases' mesh is coarse, but 2×2×4 k-points changed 15 polarisations by 0.3% at most.", "Another quasi-random arrangement of the dopants changed 48 uniform barriers by 11% on average, and 37 meV per formula unit at most."], "doubts": ["Some of these results are doubtful; see the notes after them."], "starting_state": {"r²SCAN+rVV10": {"a_b_c_A": [5.242, 4.999, 5.035], "volume_per_cation_site_A3": 32.99, "by_element": {"V": {"coordination": 3.8, "bond_A": 1.831, "bader_charge_e": 2.19}, "Hf": {"coordination": 6.7, "bond_A": 2.126, "bader_charge_e": 2.73}, "O": {"coordination": 3.4, "bond_A": 2.118, "bader_charge_e": -1.35}, "N": {"coordination": 1.0, "bond_A": 1.642, "bader_charge_e": -1.19}}, "mean_anion_shifts_from_fluorite_A": {"tetragonal_along_a": 0.374, "polar_along_c": 0.271, "antipolar_along_c": 0.28}}, "gap_eV": {"r²SCAN+rVV10": 2.31, "HSE06": 3.69}}, "uniform_reversal": {"by the tetragonal structure": {"motion": "The threefold oxygens go back through their fluorite sites, and the same layers end polar.", "barrier_meV_per_formula_unit": {"r²SCAN+rVV10": 75.6, "r²SCAN": 72.9, "PBEsol": 70.8, "LDA": 77.1, "HSE06": 71.2}, "polarisation_uC_per_cm2": {"r²SCAN+rVV10": 49.9, "r²SCAN": 47.4, "PBEsol": 50.6, "LDA": 54.8}, "steepest_slope_as_a_field_there_and_back_MV_per_cm": {"r²SCAN+rVV10": [13.0, 20.9], "r²SCAN": [11.9, 20.8], "PBEsol": [13.3, 20.2], "LDA": [13.8, 22.0]}, "reversed_state's_energy_meV_per_formula_unit": {"r²SCAN+rVV10": 9.8, "r²SCAN": 9.8, "PBEsol": 7.4, "LDA": 10.3}, "r²SCAN+rVV10": {"tetragonal_minimum": "yes", "anions'_mean_travel_against_the_cations_A": 0.532, "effective_charge_of_an_anion_over_that_travel_e": -1.93, "images": {"charge_switched_uC_per_cm2": [0.0, 8.0, 15.6, 23.3, 31.0, 41.8, 51.6, 62.1, 70.1, 76.1, 86.6, 94.7, 99.9], "energy_meV_per_formula_unit": [0.0, 8.6, 45.6, 51.5, 45.6, 40.0, 52.4, 69.8, 75.8, 55.9, 21.8, 9.8], "largest_force_left_eV_per_A": 0.06}}, "top": {"r²SCAN+rVV10": {"a_b_c_A": [5.239, 5.044, 5.04], "volume_per_cation_site_A3": 33.3, "by_element": {"V": {"coordination": 3.7, "bond_A": 1.785, "bader_charge_e": 2.21}, "Hf": {"coordination": 6.2, "bond_A": 2.115, "bader_charge_e": 2.73}, "O": {"coordination": 3.0, "bond_A": 2.097, "bader_charge_e": -1.35}, "N": {"coordination": 1.1, "bond_A": 1.699, "bader_charge_e": -1.32}}, "mean_anion_shifts_from_fluorite_A": {"tetragonal_along_a": 0.345, "polar_along_c": -0.126, "antipolar_along_c": -0.109}}, "gap_eV": {"r²SCAN+rVV10": 2.33, "HSE06": 3.46}}}, "with the layers changing roles": {"motion": "The spacer layers turn polar as the polar ones turn into spacers. Halfway is the Pbcn structure, or the tetragonal one where the antipolar shift vanishes.", "barrier_meV_per_formula_unit": {"r²SCAN+rVV10": 64.1, "r²SCAN": 41.4, "PBEsol": 62.6, "HSE06": 32.5}, "HSE06_along_the_band": {"about": "The r²SCAN+rVV10 top is image 9, where the start is 0. HSE06 was run on each inner image whose r²SCAN+rVV10 energy over the start is positive and exceeds 80% of HSE06's at that top, and its highest counts as its top. Its own path wasn't relaxed.", "energy_by_image_meV_per_formula_unit": {"2": 13.4, "3": 19.8, "4": 15.2, "5": -4.8, "6": -19.8, "7": -6.9, "8": 14.7, "9": 29.1, "10": 32.5, "11": 23.7}}, "polarisation_uC_per_cm2": {"r²SCAN+rVV10": 48.1, "r²SCAN": 44.8, "PBEsol": 49.0, "LDA": 54.0}, "steepest_slope_as_a_field_there_and_back_MV_per_cm": {"r²SCAN+rVV10": [11.5, 9.8], "r²SCAN": [14.2, 13.8], "PBEsol": [9.8], "LDA": [16.1, 15.1]}, "reversed_state's_energy_meV_per_formula_unit": {"r²SCAN+rVV10": 21.2, "r²SCAN": 19.5, "PBEsol": 17.8, "LDA": 20.5}, "antipolar_shift_near_halfway_A": {"r²SCAN+rVV10": 0.36, "r²SCAN": 0.37, "PBEsol": 0.36, "LDA": 0.36}, "r²SCAN+rVV10": {"anions'_mean_travel_against_the_cations_A": 0.513, "effective_charge_of_an_anion_over_that_travel_e": -1.93, "images": {"charge_switched_uC_per_cm2": [0.0, 9.0, 18.9, 27.9, 34.8, 43.0, 47.5, 52.2, 58.1, 64.4, 75.7, 86.6, 96.2], "energy_meV_per_formula_unit": [0.0, 10.3, 32.6, 50.4, 55.5, 47.9, 41.3, 47.3, 59.4, 64.3, 52.4, 30.6, 21.2], "largest_force_left_eV_per_A": 0.03}}, "top": {"r²SCAN+rVV10": {"a_b_c_A": [5.495, 4.972, 5.089], "volume_per_cation_site_A3": 34.76, "by_element": {"V": {"coordination": 4.2, "bond_A": 1.829, "bader_charge_e": 2.25}, "Hf": {"coordination": 5.8, "bond_A": 2.085, "bader_charge_e": 2.73}, "O": {"coordination": 2.9, "bond_A": 2.074, "bader_charge_e": -1.35}, "N": {"coordination": 1.1, "bond_A": 1.683, "bader_charge_e": -1.3}}, "mean_anion_shifts_from_fluorite_A": {"tetragonal_along_a": 0.49, "polar_along_c": -0.079, "antipolar_along_c": 0.313}}, "gap_eV": {"r²SCAN+rVV10": 2.69, "HSE06": 3.97}}}, "across the cation planes": {"motion": "The threefold oxygens go on through a plane of cations, by the Pbcm structure. That moves charge the opposite way to the other two routes.", "barrier_meV_per_formula_unit": {"r²SCAN+rVV10": 149.5, "r²SCAN": 165.3, "PBEsol": 148.5, "LDA": 141.1, "HSE06": 181.1}, "polarisation_uC_per_cm2": {"r²SCAN+rVV10": 71.6, "r²SCAN": 73.8, "PBEsol": 71.2, "LDA": 67.9}, "steepest_slope_as_a_field_there_and_back_MV_per_cm": {"r²SCAN+rVV10": [16.8, 16.7], "r²SCAN": [17.4, 17.3], "PBEsol": [17.4, 17.3], "LDA": [18.6, 18.5]}, "reversed_state's_energy_meV_per_formula_unit": {"r²SCAN+rVV10": 0.1, "r²SCAN": 0.1, "PBEsol": 0.2, "LDA": 0.2}, "r²SCAN+rVV10": {"anions'_mean_travel_against_the_cations_A": 0.717, "effective_charge_of_an_anion_over_that_travel_e": -2.06, "images": {"charge_switched_uC_per_cm2": [0.0, 8.2, 19.3, 33.2, 50.8, 71.4, 92.3, 110.0, 124.0, 135.1, 143.2], "energy_meV_per_formula_unit": [0.0, 8.0, 37.2, 84.9, 130.9, 149.5, 130.7, 84.5, 36.9, 7.9, 0.1], "largest_force_left_eV_per_A": 0.06}}, "top": {"r²SCAN+rVV10": {"a_b_c_A": [5.234, 4.933, 4.971], "volume_per_cation_site_A3": 32.09, "by_element": {"V": {"coordination": 3.5, "bond_A": 1.815, "bader_charge_e": 2.15}, "Hf": {"coordination": 6.3, "bond_A": 2.118, "bader_charge_e": 2.72}, "O": {"coordination": 3.1, "bond_A": 2.101, "bader_charge_e": -1.35}, "N": {"coordination": 1.0, "bond_A": 1.624, "bader_charge_e": -1.14}}, "mean_anion_shifts_from_fluorite_A": {"tetragonal_along_a": 0.37, "polar_along_c": 0.62, "antipolar_along_c": 0.62}}, "gap_eV": {"r²SCAN+rVV10": 2.52, "HSE06": 3.78}}}}, "easiest_uniform_route": {"r²SCAN+rVV10": "with the layers changing roles", "r²SCAN": "with the layers changing roles", "PBEsol": "with the layers changing roles", "LDA": "by the tetragonal structure", "HSE06": "with the layers changing roles"}, "lowest_free_path_found": {"search": "PET-MAD relaxed 14 paths, towards 3 reversed states. The one that was kept, by its r²SCAN+rVV10 top, began as the route with the layers changing roles, taken as a moving front. It has 2 high summits in PET-MAD, of which r²SCAN+rVV10 refined 1.", "barrier_meV_per_formula_unit": {"r²SCAN+rVV10": 60.8, "r²SCAN": 39.5, "PBEsol": 59.3, "LDA": 48.8, "HSE06": 27.6}, "r²SCAN+rVV10": {"barrier_eV_per_cell": 1.95, "barrier_over_the_lowest_uniform_one": 0.95, "rows_of_oxygen_at_the_top": {"under a fifth of the way": 0, "on their way": 14, "over four fifths of the way": 2}}, "top": {"r²SCAN+rVV10": {"a_b_c_A": [5.469, 4.978, 5.088], "volume_per_cation_site_A3": 34.63, "by_element": {"V": {"coordination": 4.3, "bond_A": 1.826, "bader_charge_e": 2.24}, "Hf": {"coordination": 5.8, "bond_A": 2.087, "bader_charge_e": 2.73}, "O": {"coordination": 2.9, "bond_A": 2.076, "bader_charge_e": -1.35}, "N": {"coordination": 1.0, "bond_A": 1.672, "bader_charge_e": -1.29}}, "mean_anion_shifts_from_fluorite_A": {"tetragonal_along_a": 0.476, "polar_along_c": -0.06, "antipolar_along_c": 0.294}}, "gap_eV": {"r²SCAN+rVV10": 2.73, "HSE06": 4.03}}}, "changes": {"from": "HfO2, stress-free", "the barrier to uniform reversal by the tetragonal structure, in meV per formula unit": {"r²SCAN+rVV10": -10.0, "r²SCAN": -11.7, "PBEsol": -9.0, "LDA": -1.8, "HSE06": -9.0, "methods_agree_on_the_sign": "too close to tell"}, "the barrier to uniform reversal with the layers changing roles, in meV per formula unit": {"r²SCAN": -24.1, "HSE06": -19.5, "methods_agree_on_the_sign": "yes"}, "the barrier to uniform reversal across the cation planes, in meV per formula unit": {"r²SCAN+rVV10": -18.2, "r²SCAN": -16.7, "PBEsol": -22.0, "LDA": -25.1, "HSE06": -19.0, "methods_agree_on_the_sign": "yes"}, "the barrier on the lowest free path found, in meV per formula unit": {"r²SCAN+rVV10": -0.1, "PBEsol": -0.7, "methods_agree_on_the_sign": "too close to tell", "note": "The two paths lead to different reversed states, by different routes, which the methods can rank differently."}, "the polarisation that reverses by the tetragonal structure, in μC/cm²": {"r²SCAN+rVV10": -4.0, "r²SCAN": -4.8, "PBEsol": -3.8, "LDA": -2.1, "methods_agree_on_the_sign": "yes"}, "the polarisation that reverses across the cation planes, in μC/cm²": {"r²SCAN+rVV10": 3.4, "r²SCAN": 4.5, "PBEsol": 3.5, "LDA": 0.5, "methods_agree_on_the_sign": "yes"}}, "r²SCAN+rVV10_structure_at_the_top_with_the_layers_changing_roles": {"cell_A": [[10.991, 0.0, 0.0], [0.0, 9.945, 0.0], [0.0, 0.0, 10.177]], "fractional_positions": {"V": "0.0207 0.9946 0.0084; 0.2271 0.4973 0.2662", "Hf": "0.0283 0.9984 0.5287; 0.9771 0.2423 0.2613; 0.9819 0.2596 0.7771; 0.0203 0.4999 0.0289; 0.0272 0.5021 0.5158; 0.9760 0.7615 0.2748; 0.9805 0.7580 0.7782; 0.2199 0.0050 0.2675; 0.2328 0.9980 0.7779; 0.2683 0.2628 0.0301; 0.2742 0.2585 0.5252; 0.2242 0.4961 0.7742; 0.2710 0.7512 0.0218; 0.2696 0.7527 0.5188; 0.5189 0.0029 0.0215; 0.5185 0.9952 0.5271; 0.4761 0.2540 0.2777; 0.4745 0.2610 0.7767; 0.5249 0.5009 0.0239; 0.5320 0.4984 0.5254; 0.4724 0.7506 0.2713; 0.4745 0.7525 0.7711; 0.7179 0.9965 0.2770; 0.7247 0.0030 0.7716; 0.7701 0.2507 0.0189; 0.7836 0.2525 0.5223; 0.7296 0.4995 0.2718; 0.7327 0.4973 0.7766; 0.7704 0.7574 0.0254; 0.7781 0.7566 0.5274", "O": "0.1705 0.1210 0.1147; 0.0766 0.1135 0.3678; 0.1807 0.1055 0.6134; 0.0703 0.1001 0.8621; 0.0893 0.3801 0.1736; 0.1822 0.3976 0.4124; 0.0977 0.3691 0.6582; 0.1476 0.3676 0.9134; 0.1763 0.6064 0.1164; 0.0713 0.6131 0.3581; 0.1783 0.6058 0.6117; 0.0769 0.6098 0.8666; 0.0713 0.8950 0.1583; 0.1557 0.8722 0.4090; 0.0981 0.8706 0.6676; 0.1576 0.8788 0.9224; 0.4210 0.1515 0.1092; 0.3223 0.1447 0.3604; 0.4252 0.1445 0.6162; 0.3209 0.1516 0.8649; 0.4279 0.3603 0.4373; 0.3420 0.3787 0.6737; 0.4030 0.3851 0.9242; 0.4282 0.6530 0.0998; 0.3158 0.6311 0.3494; 0.4277 0.6455 0.6043; 0.3228 0.6466 0.8554; 0.3287 0.8729 0.1717; 0.4087 0.8684 0.4203; 0.3416 0.8765 0.6648; 0.4044 0.8824 0.9152; 0.6726 0.1085 0.1112; 0.5696 0.1053 0.3633; 0.6781 0.1059 0.6043; 0.5735 0.1122 0.8606; 0.5877 0.3768 0.1707; 0.6735 0.3795 0.4209; 0.5951 0.3754 0.6725; 0.6560 0.3749 0.9191; 0.6755 0.6086 0.1099; 0.5733 0.6045 0.3562; 0.6817 0.6080 0.6135; 0.5767 0.6092 0.8593; 0.5782 0.8800 0.1695; 0.6575 0.8715 0.4225; 0.5910 0.8758 0.6712; 0.6594 0.8811 0.9209; 0.9300 0.1298 0.0917; 0.8249 0.1420 0.3534; 0.9309 0.1452 0.6132; 0.8207 0.1554 0.8503; 0.8400 0.3690 0.1679; 0.9267 0.3636 0.4174; 0.8476 0.3805 0.6674; 0.9037 0.3851 0.9179; 0.9237 0.6465 0.1112; 0.8270 0.6416 0.3656; 0.9329 0.6483 0.6131; 0.8266 0.6529 0.8594; 0.8225 0.8627 0.1850; 0.9110 0.8789 0.4257; 0.8445 0.8795 0.6769", "N": "0.3288 0.3976 0.1902; 0.9181 0.8950 0.9373"}}, "notes_on_the_results": {"doubts": ["On the free path HSE06 has only a point at the r²SCAN+rVV10 top, and is much lower there. Its own top may lie elsewhere on that path and be higher.", "The free path's top lies at 1.13 eV a cell in PET-MAD and 1.95 in r²SCAN+rVV10, where an atom has moved 0.23 Å from the path. So the search is a poor guide here, and it wasn't tested that this saddle still joins the two states."]}, "run_times": ["tighter r²SCAN+rVV10 relaxations of the phases in our DFT code, 15 runs (96 atoms): 76 to 191 s each on 8 vCPUs (AMD EPYC, Intel Xeon).", "one route's r²SCAN+rVV10 relaxations and elastic bands in our DFT code, with starts and steps from PET-MAD, 4 runs (96 atoms): 847 to 1,708 s each on 8 vCPUs (AMD EPYC, Intel Xeon).", "a search for paths with PET-MAD, and its r²SCAN+rVV10 saddles in our DFT code, 2 runs (96 atoms): 1,107 to 1,597 s each on 16 vCPUs (AMD EPYC).", "r²SCAN+rVV10 single points in our DFT code, with a search for lower electronic states and Bader charges (96 atoms): 3,360 s on 8 vCPUs (AMD EPYC).", "the phases, bands and saddle relaxed again in r²SCAN, in our DFT code, with steps from PET-MAD (96 atoms): 2,461 s on 8 vCPUs (Intel Xeon).", "tighter r²SCAN relaxations of the phases in our DFT code (96 atoms): 381 s on 8 vCPUs (AMD EPYC).", "r²SCAN single points in our DFT code, with a search for lower electronic states (96 atoms): 1,328 s on 8 vCPUs (Intel Xeon).", "the phases, bands and saddle relaxed again in PBEsol, in our DFT code, with steps from PET-MAD (96 atoms): 1,907 s on 8 vCPUs (Intel Xeon).", "tighter PBEsol relaxations of the phases in our DFT code (96 atoms): 561 s on 8 vCPUs (Intel Xeon).", "PBEsol single points in our DFT code, with a search for lower electronic states (96 atoms): 665 s on 8 vCPUs (Intel Xeon).", "the phases, bands and saddle relaxed again in LDA, in our DFT code, with steps from PET-MAD (96 atoms): 2,752 s on 8 vCPUs (Intel Xeon).", "tighter LDA relaxations of the phases in our DFT code (96 atoms): 263 s on 8 vCPUs (Intel Xeon).", "LDA single points in our DFT code, with a search for lower electronic states (96 atoms): 389 s on 8 vCPUs (Intel Xeon).", "HSE06 single points in our DFT code, with a search for lower electronic states (96 atoms): 2,873 s on 16 vCPUs (AMD EPYC).", "r²SCAN+rVV10 single points in our DFT code, with a search for lower electronic states and Berry phases (96 atoms): 3,114 s on 8 vCPUs (AMD EPYC).", "r²SCAN single points in our DFT code, with a search for lower electronic states and Berry phases (96 atoms): 4,345 s on 8 vCPUs (Intel Xeon).", "PBEsol single points in our DFT code, with a search for lower electronic states and Berry phases (96 atoms): 514 s on 8 vCPUs (AMD EPYC).", "LDA single points in our DFT code, with a search for lower electronic states and Berry phases (96 atoms): 874 s on 8 vCPUs (AMD EPYC).", "r²SCAN+rVV10 single points in our DFT code, with a search for lower electronic states, 2 runs (96 atoms): 972 to 1,480 s each on 8 vCPUs (Intel Xeon).", "HSE06 single points in our DFT code, with a search for lower electronic states (96 atoms): 93 s on one H100."]}